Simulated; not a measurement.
{"step": "MoHCp2* → MoCp2* + H*", "abbreviations": {"Cp": "cyclopentadienyl, C5H5"}, "face": "tetragonal MoSi₂(110)", "about": "Part of a network of reactions for the thermal atomic layer deposition of MoSi2 on itself. The slab was cut from the crystal at rev-vdW-DF2's lattice (a = 3.215, c = 7.867 Å), and is 6.8 Å thick, with its lowest 50% of atoms held and Mo and Si outermost. In rev-vdW-DF2 its surface energy is 8% above that of the lowest face that was tried, (112), at chemical potentials midway between those of the film's equilibria with its two neighbouring solids. In rev-vdW-DF2's tests of this slab with Cl, CO and an adatom, a finer k-mesh than the energies' moved an energy of adsorption by up to 0.005 eV (0.2%), a wider cell (where the site was the same) by 0.007 eV (0.3%), and more held layers by 0.04 eV (2.1%), where the percentages are of those energies' mean size. The film is taken to be this form of the crystal, though it may grow in another, or be amorphous.", "method": "Plane-wave PAW DFT in our DFT code. rev-vdW-DF2 made the structures and vibrations, from starts that learned potentials proposed, and r²SCAN+rVV10, optB88-vdW and RPBE are single points on those structures. optB88-vdW is close kin to rev-vdW-DF2, so their agreement shows little, and RPBE has no dispersion, so it binds large fragments too weakly. A star marks what is adsorbed. Each fragment is alone in its cell on a clean face, where a film that grows is crowded and rough. Energies are electronic, with no zero-point energy unless they say so. The slab is Mo36Si72, with its lowest 54 atoms held, in a cell of 1.61 nm² by 25 Å, with a dipole correction. Its k-mesh is 2×2 shifted for structures and 3×3 shifted for energies, which are extrapolated from a Gaussian smearing of 0.2 eV. Each energy had a search for lower electronic states. rev-vdW-DF2's also tested for a magnet, and the other methods have spin only where it found one. Wavenumbers are with the slab held still, so by the reduced mass the stretch of a bond to one of its atoms is too low, by up to about half where that atom is much the lighter. Reactants and products are each at their lowest found, and apart, from runs that aren't among those timed here. Atoms count as bonded within 1.22 times the sum of their covalent radii plus 0.1 Å, and hollows of different stacking aren't told apart.", "search": "The learned potential PET-MAD began 18 scans and 40 guesses with the bonds half made, and refined the lowest, which it also tried at 24 other places. Another learned potential climbed from 32 copies of the lowest tops. DFT tried 2 of the lowest paths, and a lower one may exist. Moves between sites and conformers are taken to be faster than the step. One calculator jumped between all these structures, which is the likely cause of any warning on its trajectory's energy.", "known_errors": ["Against 15 barriers of small molecules on Ru, Rh, Ir and NiAl, derived from measurements (three are those of functionals that match molecular beams, one of them RPBE), the mean absolute error was 0.41 eV (46% of the mean size) in rev-vdW-DF2, 0.50 (55%) in r²SCAN+rVV10, 0.35 (39%) in optB88-vdW and 0.16 (18%) in RPBE. On average rev-vdW-DF2 put the 7 from the gas 0.56 eV (77%) too low, the 5 splittings on the surface 0.29 eV (31%) too low and the 3 recombinations 0.28 eV (22%) too high. In rev-vdW-DF2, 29 differences between them of over 0.2 eV (0.87 on average) were 58% off, and 86% had the right sign. So rev-vdW-DF2 missed our pass mark (0.2 eV and 25%, with differences under 50% off and 85% right in sign). RPBE met it. Trends between faces are barely tested. No measured case had a halogen, a precursor or a large ligand, or was on Mo or a silicide.", "In all 26 whole reactions that were checked against tabulated enthalpies (of metal halides, carbonyls and RuO₄), all four methods put the way from the gaseous precursor to the film too far uphill, by a mean 1.6 to 1.9 eV a molecule (47% to 57% of the mean size). Their spread doesn't show this error, and how it's shared among the steps is unknown.", "A random 162 steps were searched again on PET-MAD alone, about three times as hard and from another seed. In rev-vdW-DF2 its top was over 0.1 eV lower (about 14% of a typical barrier) in 24, and that much higher in 11. Only 10 of the lower ones were converged saddles that lead to the products, and those were at most 0.5 eV lower.", "As a test of the program alone, VASP made r²SCAN+rVV10 single points on the same structures for 1099 steps of smaller fragments without spin. Its barriers differed from our DFT code's by a mean 0.004 eV (0.6% of their mean size), and by at most 0.03."], "outcome": "The top is a saddle that was converged on DFT's forces, with a negative curvature along its mode. DFT relaxations from its two sides gave the structures before and after it. Those could stop at 0.05 eV/Å, so either may be a shelf and no true minimum.", "top_above_the_reactants_eV": {"rev-vdW-DF2": 0.57, "r²SCAN+rVV10": 0.63, "optB88-vdW": 0.55, "RPBE": 0.58, "range": "0.08 eV, 14% of their mean size (0.08 eV without RPBE)"}, "reaction_energy_eV": {"rev-vdW-DF2": 0.02, "r²SCAN+rVV10": 0.0, "optB88-vdW": 0.07, "RPBE": -0.04, "range": "0.11 eV, of values near zero (0.07 eV without RPBE)", "signs": "differ, but only by RPBE's"}, "rates": {"about": "By transition-state theory, at kT/h over the highest in free energy of the top and the two sides, with no tunnelling, diffusion or count of equivalent paths. Where two fragments meet, a constant is per site, and is to be multiplied by both coverages. The adsorbate's atoms vibrate harmonically on a rigid slab, with imaginary modes and those under 50 cm⁻¹ raised to that, which understates the entropy of what is loosely bound.", "°C": [200, 300, 400], "forward": {"rev-vdW-DF2_zero_point_change_to_the_top_eV": -0.07, "rev-vdW-DF2_prefactor_over_the_top_at_300_°C_per_s": "1.4e+13", "log10_rate_constant_per_s": {"rev-vdW-DF2": [7.7, 8.7, 9.4], "r²SCAN+rVV10": [7.0, 8.2, 9.0], "optB88-vdW": [7.9, 8.9, 9.6], "RPBE": [7.6, 8.6, 9.4], "range": [0.9, 0.7, 0.6], "range_without_RPBE": [0.9, 0.7, 0.6]}}, "backward": {"rev-vdW-DF2_zero_point_change_to_the_top_eV": 0.02, "rev-vdW-DF2_prefactor_over_the_top_at_300_°C_per_s": "2.1e+13", "log10_rate_constant_per_s": {"rev-vdW-DF2": [7.2, 8.3, 9.1], "r²SCAN+rVV10": [6.3, 7.6, 8.5], "optB88-vdW": [8.0, 8.9, 9.6], "RPBE": [6.5, 7.7, 8.6], "range": [1.7, 1.3, 1.1], "range_without_RPBE": [1.7, 1.3, 1.1]}}}, "in_rev-vdW-DF2": {"apart": {"MoHCp2*": "Mo to 1 Mo and 2 Si; C to 1 Mo (×2); H to 1 Mo", "MoCp2*": "Mo to 2 Mo and 2 Si; C to 1 Mo (×2); H to 1 Mo (×2)", "H*": "H to 1 Mo"}, "along_the_path": {"before": {"eV_against_the_top_on_the_structures_mesh": -0.35, "parting_Mo1–H22_Å": 1.86, "bonded": "Mo to 2 Mo and 2 Si; C to 1 Mo (×2); H to 1 Mo"}, "top": {"eV_against_the_top_on_the_structures_mesh": 0.0, "parting_Mo1–H22_Å": 2.95, "bonded": "Mo to 2 Mo and 2 Si; C to 1 Mo (×2); H to 1 Mo"}, "after": {"eV_against_the_top_on_the_structures_mesh": 0.0, "parting_Mo1–H22_Å": 3.33, "bonded": "Mo to 1 Mo and 2 Si; C to 1 Mo (×2); H to 1 Mo"}}, "at_the_top": {"bonds_to_the_slab_Å": {"Mo1–Si(s)": [2.48, 2.5], "Mo1–Mo(s)": [2.66, 3.46], "C12–Mo(s)": [2.53], "C14–Mo(s)": [2.48], "H22–Mo(s)": [1.77]}, "own_bonds_Å": {"Mo1–C2": 2.35, "Mo1–C4": 2.35, "C2–C4": 1.43, "Mo1–C6": 2.36, "C4–C6": 1.43, "Mo1–C8": 2.4, "C6–C8": 1.43, "Mo1–C10": 2.39, "C2–C10": 1.43, "C8–C10": 1.41, "C12–C14": 1.41, "Mo1–C16": 2.3, "C14–C16": 1.5, "C16–C18": 1.47, "C12–C20": 1.46, "C18–C20": 1.37}, "bader_charge_e": -0.48, "bader_charges_e": {"Mo1": 0.75, "C2": -0.14, "C4": -0.14, "C6": -0.13, "C8": -0.1, "C10": -0.12, "C12": -0.15, "C14": -0.15, "C16": -0.25, "C18": -0.05, "C20": -0.07}, "work_function_eV": {"clean": 4.45, "with_it": 4.06}, "d_band_centre_of_the_bonded_atoms_when_clean_eV": -0.11, "largest_move_of_a_slab_atom_Å": 0.13, "wavenumbers_cm-1": "186i 56 71 76 84 104 133 148 183 185 204 257 267 311 317 333 345 550 558 572 573 707 754 768 772 779 796 798 805 819 824 859 874 887 894 965 978 988 994 1019 1033 1051 1056 1091 1107 1187 1233 1252 1334 1341 1355 1363 1402 1415 1487 1628 2952 3033 3069 3094 3097 3119 3131 3138 3146 3152", "structure_Å": "Mo1 0.00 0.00 2.03; C2 -1.88 1.11 2.89; H3 -2.80 1.34 2.34; C4 -0.75 1.98 3.03; H5 -0.65 2.98 2.62; C6 0.15 1.36 3.95; H7 1.11 1.76 4.27; C8 -0.44 0.14 4.39; H9 0.01 -0.58 5.07; C10 -1.68 -0.03 3.73; H11 -2.35 -0.88 3.81; C12 3.14 -3.15 2.38; H13 4.11 -3.64 2.47; C14 2.97 -1.75 2.32; H15 3.80 -1.06 2.47; C16 1.61 -1.41 2.87; H17 1.77 -0.77 3.75; C18 1.03 -2.72 3.21; H19 0.03 -2.87 3.60; C20 1.90 -3.73 2.88; H21 1.72 -4.80 3.00; H22 -1.63 -2.44 1.73; Si(s) 0.93 -1.19 0.03; Si(s) -1.46 0.17 0.03; Mo(s) -1.37 -2.43 -0.02; Mo(s) 0.89 1.49 0.01; Mo(s) 3.19 -2.44 -0.05"}}, "notes": ["Whatever has over nine atoms other than H is in a wider cell than the rest. Each energy is taken against its own cell's clean slab."], "run_times": ["a search for a fragment's poses with the learned potential PET-MAD (130 atoms): 1,520 s on 16 vCPUs (Intel Xeon).", "a search for a step's saddles with the learned potential PET-MAD (130 atoms): 2,770 s on 16 vCPUs (Intel Xeon).", "rev-vdW-DF2 search for a saddle and its ends in our DFT code, with the learned potential PET-MAD choosing the steps, 2 runs (130 atoms): 603 to 1,626 s each on 16 vCPUs (AMD EPYC, Intel Xeon).", "rev-vdW-DF2 relaxation of a slab in our DFT code (108 atoms): 53 s on 16 vCPUs (Intel Xeon).", "rev-vdW-DF2 single point on a slab in our DFT code, with a search for lower electronic states, 3 runs (108 to 130 atoms): 39 to 999 s each on 16 vCPUs (AMD EPYC, Intel Xeon).", "r²SCAN+rVV10 single point on a slab in our DFT code, with a search for lower electronic states, 2 runs (108 to 130 atoms): 594 to 885 s each on 16 vCPUs (Intel Xeon).", "optB88-vdW single point on a slab in our DFT code, with a search for lower electronic states, 2 runs (108 to 130 atoms): 67 to 76 s each on 16 vCPUs (AMD EPYC).", "RPBE single point on a slab in our DFT code, with a search for lower electronic states, 2 runs (108 to 130 atoms): 68 to 95 s each on 16 vCPUs (AMD EPYC, Intel Xeon).", "searches for saddles and their ends with a learned potential, and not DFT (130 atoms): 33 s on one shared H100.", "rev-vdW-DF2 force constants of an adsorbate by finite differences in our DFT code, 4 runs (130 atoms): 582 to 1,031 s each on 16 vCPUs (AMD EPYC, Intel Xeon)."]}